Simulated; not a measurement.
{"series": "recombinative desorption, as the crystal changes (reaction: Cl* + H* → HCl(g); face: (001)-2×1; cover of the other sites: H; site: neighbouring atoms of two dimers in one row; a guest atom: with one Sb atom as the first atom's partner in its dimer)", "what_changes": "the crystal", "about": "These values are gathered from the members' own records, and the series may have further members that aren't given here. A pair of members is compared in the methods that have both. The methods disagree on it if two put it in opposite orders, each by more than any stated margin, and it's otherwise too close to tell if one is within that margin. Signs are counted likewise. A percentage is null where the mean size is within the margin. Agreement between methods doesn't show that they're right.", "quantities": [{"quantity": "the reaction energy, in eV", "methods_and_checks": ["Plane-wave PAW DFT on slabs in the DFT code, with no zero-point terms. A learned potential proposed the structures, r²SCAN+rVV10 converged them, and any other method is a single point on those. This sort of step missed our check against measurements. Against 6 measured barriers to the desorption of H₂ from Si, Ge and diamond, and of HCl and HBr from Ge, with zero-point terms added and the lowest of our mechanisms for each, r²SCAN+rVV10 was off by 0.33 eV on average (15% of their mean size), and too high in 4. On the same structures the error was 0.34 eV (15%) in HSE06-D3(BJ), 0.43 eV (19%) in rev-vdW-DF2, 0.49 eV (21%) in RPBE. Of 8 differences over 0.3 eV between those cases, r²SCAN+rVV10 had the right sign in 8, and was off by 0.63 eV (39%) on average. Most of the references rest on desorption peaks with an assumed prefactor, and are uncertain by about 15%. The largest misses, on diamond, are each for one mechanism. RPBE has no dispersion term, so can put a state that dispersion binds, as it does a large adsorbed molecule, far too high. The methods' agreement is therefore also counted without it."], "members": [{"member": "Ge, at neighbouring atoms of two dimers in one row (Ge–Cl and Ge–H)", "r²SCAN+rVV10": 2.33, "HSE06-D3(BJ)": 2.31, "rev-vdW-DF2": 1.88, "RPBE": 1.6}, {"member": "Si, at neighbouring atoms of two dimers in one row (Si–Cl and Si–H)", "r²SCAN+rVV10": 3.19, "HSE06-D3(BJ)": 3.18, "rev-vdW-DF2": 3.12, "RPBE": 2.76, "ωB97M-V": 3.55}], "agreement": {"margin": 0.03, "all methods but RPBE": {"on_each_member's_sign": {"agree": 2, "disagree": 0}, "on_each_pair's_order": {"agree": 1, "disagree": 0}}, "all methods": {"on_each_member's_sign": {"agree": 2, "disagree": 0}, "on_each_pair's_order": {"agree": 1, "disagree": 0}}, "HSE06-D3(BJ) against r²SCAN+rVV10": {"on_each_member's_sign": {"agree": 2, "disagree": 0}, "on_each_pair's_order": {"agree": 1, "disagree": 0}, "mean_difference": -0.015, "mean_absolute_difference_as_percent_of_the_mean_size": 0.5, "mean_absolute_difference_in_changes_between_members_as_percent_of_their_mean_size": 1.2}, "rev-vdW-DF2 against r²SCAN+rVV10": {"on_each_member's_sign": {"agree": 2, "disagree": 0}, "on_each_pair's_order": {"agree": 1, "disagree": 0}, "mean_difference": -0.26, "mean_absolute_difference_as_percent_of_the_mean_size": 9.4, "mean_absolute_difference_in_changes_between_members_as_percent_of_their_mean_size": 44.2}, "RPBE against r²SCAN+rVV10": {"on_each_member's_sign": {"agree": 2, "disagree": 0}, "on_each_pair's_order": {"agree": 1, "disagree": 0}, "mean_difference": -0.58, "mean_absolute_difference_as_percent_of_the_mean_size": 21.0, "mean_absolute_difference_in_changes_between_members_as_percent_of_their_mean_size": 34.9}}}]}